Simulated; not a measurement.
{"formula": "Ba6La2Ga4O15", "space_group": "Cc", "property": "effective masses", "method": {"name": "r²SCAN without spin–orbit coupling or phonons, as the bare bands' conductivity masses, averaged over each edge's carriers at 300 K", "program": "The DFT code and BoltzTraP2 26.3.1", "known_error": "We have no test on bands as narrow as its holes', whose masses depend strongly on the functional, and whose real carriers often hop as small polarons, while in our tests the electrons' masses of 12 semiconductors were 8% off HSE06's."}, "notes": ["A carrier's mass is the harmonic mean over directions.", "The distance to the next band is the least at one k-point, among the states within 0.1 eV of the edge.", "A density-of-states mass gives the effective density of states at 300 K, and can lie under the conductivity mass where a band isn't parabolic.", "Coordinates of k are in the reciprocal axes of the conventional cell.", "The remaining notes are on the crystal's structure and ground state.", "The gap in r²SCAN is typically 20 to 30% too narrow, by our tests."], "structure": {"cell": {"a": 11.912, "b": 20.416, "c": 7.102, "beta": 90.57}, "sites": [["Ba", "4a", 0, 0.0019, 0], ["Ba", "4a", 0.0045, 0.1746, 0.3364], ["Ba", "4a", 0.2202, 0.2626, 0.6666], ["Ba", "4a", 0.2378, 0.4137, 0.3343], ["Ba", "4a", 0.2584, 0.0876, 0.8239], ["Ba", "4a", 0.5002, 0.167, 0.5177], ["La", "4a", -0.0011, 0.4796, 0.6614], ["La", "4a", 0.2827, 0.2403, 0.1644], ["Ga", "4a", 0.0047, 0.1782, 0.8307], ["Ga", "4a", 0.0016, 0.3348, 0.4731], ["Ga", "4a", 0.2307, 0.4125, 0.8388], ["Ga", "4a", 0.2693, 0.0878, 0.3242], ["O", "4a", 0.0008, 0.417, 0.3324], ["O", "4a", 0.0227, 0.0992, 0.7146], ["O", "4a", 0.1201, 0.295, 0.3265], ["O", "4a", 0.1218, 0.3811, 0.6607], ["O", "4a", 0.1257, 0.1964, 0.9893], ["O", "4a", 0.135, 0.4667, 0.9712], ["O", "4a", 0.1476, 0.0446, 0.232], ["O", "4a", 0.2372, 0.1642, 0.4455], ["O", "4a", 0.2703, 0.3417, 0.9871], ["O", "4a", 0.3498, 0.4548, 0.7353], ["O", "4a", 0.3631, 0.0336, 0.4645], ["O", "4a", 0.3713, 0.3103, 0.4505], ["O", "4a", 0.374, 0.1209, 0.1488], ["O", "4a", 0.3815, 0.2061, 0.8423], ["O", "4a", 0.4946, 0.2485, 0.1639]], "relaxed_in": "r²SCAN", "starting_structure": "a calculated one from the Materials Project"}, "values": {"electron_mass_mₑ": 0.48, "electron_masses_by_direction_mₑ": {"at 2° from the normal to the ab plane": 0.53, "across that direction": 0.45}, "electron_density_of_states_mass_mₑ": 0.46, "effective_density_of_conduction_states_at_300_K_per_cm3": 7.9e+18, "conduction_bottom_at": "Γ", "distance_to_the_next_conduction_band_eV": 0.19, "hole_mass_mₑ": 5.9, "hole_masses_by_direction_mₑ": {"at 5° from the normal to the bc plane": 3.5, "at 5° from c": 6.3, "along b": 17}, "hole_density_of_states_mass_mₑ": 4.8, "effective_density_of_valence_states_at_300_K_per_cm3": 2.6e+20, "valence_top_at": "zone-boundary point k = (0, 1, 0)", "distance_to_the_next_valence_band_eV": 0.0}, "ground_state": {"method": "r²SCAN", "program": "dft", "energy_above_hull_meV_per_atom": 0, "magnetic_order": "none"}, "run_times": {"this_property": ["r²SCAN single point with band energies, 6 runs (54 atoms, 12 k-points): from 32 s (bands at 5 k-points) to 11 min (bands at 320 k-points) on 16 vCPUs, summing to 26 min.", "BoltzTraP2, band interpolation and Boltzmann transport (54 atoms, 13 bands, 301 irreducible k-points): 9 s on 4 vCPUs (Intel Xeon).", "Together these used 6.9 vCPU-hours."]}}